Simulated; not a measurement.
{"formula": "Pt4BiP", "space_group": "C2/m", "property": "plasma frequency and Fermi velocity", "method": {"name": "r²SCAN", "program": "The DFT code and BoltzTraP2 26.3.1", "known_error": "In our tests on 28 metals, its plasma frequencies missed the measured ones by 13% in the median and were mostly too high, most of all in the magnets Fe and FeSn, at 1.7 and 2.6 times the measured."}, "notes": ["BoltzTraP2 interpolated the bands from 2031 irreducible k-points. The sums over the Fermi surface are at 300 K, without spin–orbit coupling. The plasma frequency is Drude's, unscreened. All electrons are taken to have one mean free path λ, which isn't calculated. Correlations that make electrons heavier are left out."], "values": {"plasma_frequency_eV": 3.11, "rms_fermi_velocity_1e5_m_per_s": 4.27, "resistivity_times_mean_free_path_1e-16_ohm_m2": 24.0, "lowest_plasma_frequency_eV": 2.7, "highest_plasma_frequency_eV": 3.39, "resistivity_times_mean_free_path_along_best_axis_1e-16_ohm_m2": 21.4, "resistivity_times_mean_free_path_along_worst_axis_1e-16_ohm_m2": 28.6}, "structure": {"cell": {"a": 10.467, "b": 5.771, "c": 7.654, "beta": 113.67}, "sites": [["Pt", "4g", 0, 0.2434, 0], ["Pt", "4i", 0.2536, 0, 0.247], ["Pt", "8j", 0.1024, 0.2408, 0.4148], ["Bi", "4i", 0.1802, 0, 0.7828], ["P", "4i", 0.4541, 0, 0.2058]], "relaxed_in": "r²SCAN", "starting_structure": "a calculated one from the Alexandria database"}, "ground_state": {"method": "r²SCAN", "program": "dft", "energy_above_hull_meV_per_atom": 75, "magnetic_order": "none"}, "notes_on_the_results": {"notes": ["The plasma frequency is 3.39 eV at 10° from the normal to the bc plane, 3.20 at 10° from c and 2.70 along b, with a root mean square of 3.11. On their own k-mesh, these sums have 0.36 states per eV and atom at the Fermi level.", "The resistivity times λ is 21.4 × 10⁻¹⁶ Ω m² at 5° from the normal to the bc plane, 23.2 at 5° from c and 28.6 along b, with a harmonic mean of 24.0."]}, "run_times": {"this_property": ["r²SCAN single point with band energies, 8 runs (12 atoms, 200 k-points): from 11 s (bands at 114 k-points) to 37 s (bands at 320 k-points) on 16 vCPUs, summing to 3.0 min.", "BoltzTraP2, band interpolation and Boltzmann transport, 4 runs (12 atoms, 6 bands): from 4 s (114 irreducible k-points) to 25 s (2,031 irreducible k-points) on 4 vCPUs (AMD EPYC), summing to 41 s.", "Together these used 51 vCPU-minutes."]}}